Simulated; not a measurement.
{"formula": "K3Tl3MnBr8", "space_group": "R-3m", "property": "electric field gradients and quadrupole couplings", "method": {"name": "r²SCAN+U+rVV10 (U = 1.7 eV on Mn)", "program": "dft", "known_error": "In our tests on 74 crystals, none a known magnet or with a U, 83 quadrupole couplings lay typically 10% from the measured ones, but small ones can be far off, and in four salts with nearly degenerate d orbitals Fe's Mössbauer splittings were mostly 1.6 to 3 times too large."}, "notes": ["The gradients are for atoms at rest. Vzz is the tensor's principal value of largest size. A coupling is the size of eQVzz/h, for the isotope's tabulated quadrupole moment Q (Stone, IAEA, INDC(NDS)-0833, 2021). A site's number counts its element's sites in the structure's order.", "Spin–orbit coupling is left out, which can move the gradients at and beside Tl. In our tests it moved some heavy elements' by next to nothing, and Bi's in Bi₂Se₃ by over half.", "We haven't compared a gradient at Tl with measurement, so the known error doesn't cover it.", "The gradients are those of the magnetic state, whose order, uneven filling of the orbitals or slight distortion can give a site a gradient or an asymmetry that the structure's symmetry forbids. Where it makes a site's atoms differ, the largest is given. An NQR line leaves out the hyperfine field of that order, which would split it.", "The remaining notes are on the crystal's structure and ground state.", "In our tests on five chlorides and bromides, the gap in r²SCAN with a U was up to 1.5 eV too narrow.", "With spin–orbit coupling a gap in r²SCAN+U+rVV10 is usually too narrow, so it needn't be nearer the real one than the gap without.", "r²SCAN+U+rVV10 can choose the wrong magnetic order, or give one to a crystal that really has none."], "caution": "The crystal's structure or ground state is in some doubt; see the notes after the results.", "values": {"sites": {"K": {"Vzz_1e21_V_per_m2": 1.16, "asymmetry": 0.52, "isotope": "39K", "quadrupole_coupling_size_MHz": 1.69, "highest_NQR_line_MHz": 0.881}, "Tl": {"Vzz_1e21_V_per_m2": 6.34, "asymmetry": 0.66}, "Mn": {"Vzz_1e21_V_per_m2": -0.009, "asymmetry": 0.0, "isotope": "55Mn", "quadrupole_coupling_size_MHz": 0.068, "highest_NQR_line_MHz": 0.021}, "Br1": {"Vzz_1e21_V_per_m2": 0.77, "asymmetry": 0.0, "Vzz_axis": "along c", "isotope": "79Br", "quadrupole_coupling_size_MHz": 5.78, "highest_NQR_line_MHz": 2.89}, "Br2": {"Vzz_1e21_V_per_m2": 8.03, "asymmetry": 0.09, "Vzz_axis": "towards a neighbouring Mn", "isotope": "79Br", "quadrupole_coupling_size_MHz": 59.9, "highest_NQR_line_MHz": 30.0}}}, "structure": {"cell": {"a": 9.133, "c": 22.776}, "sites": [["K", "9d", 0.5, 0, 0.5], ["Tl", "9e", 0.5, 0, 0], ["Mn", "3b", 0, 0, 0.5], ["Br", "6c", 0, 0, 0.2473], ["Br", "18h", 0.1416, 0.8584, 0.5693]], "relaxed_in": "r²SCAN+U+rVV10 (U = 1.7 eV on Mn)", "starting_structure": "a calculated one from the Alexandria database"}, "ground_state": {"method": "r²SCAN+U+rVV10", "program": "dft", "energy_above_hull_meV_per_atom": 41, "magnetic_order": "ferromagnetic", "kind_of_order_is_decided_in_this_method": false}, "notes_on_the_results": {"notes": ["By Löwdin's projections, Br1's p orbital along the axis of Vzz holds 1.85 electrons, and the two across it 1.86 each on average; Br2's p orbital along the axis of Vzz holds 1.85 electrons, and the two across it 1.87 each on average. These counts move charge from anions to cations, so they compare only between sites with like neighbours, and to about 0.03 electron. In our tests an imbalance of under 0.2 electron followed the gradient poorly.", "The remaining notes are on the crystal's structure and ground state.", "The magnetic order is undecided, since the lowest states are too close to rank with confidence. The spins lie 9.1 Å or more apart and hardly couple, so they would be paramagnetic at all but the lowest temperatures."]}, "run_times": {"this_property": ["r²SCAN+U+rVV10 single point with electric field gradients (15 atoms, 4×4×4 k-mesh, spin-polarised): 30 s on 16 vCPUs (Intel Xeon).", "r²SCAN+U+rVV10 single point (15 atoms, 4×4×4 k-mesh, spin-polarised): 37 s on 16 vCPUs (Intel Xeon).", "Together these used 18 vCPU-minutes."]}}